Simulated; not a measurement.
{"formula": "La3Mn4Sn4", "space_group": "Immm", "property": "pair of antisites", "of": {"defect": "Mn and Sn on each other's sites", "charge": 0}, "method": {"name": "r²SCAN supercell, relaxed in a fixed cell", "program": "dft", "known_error": "It wasn't checked against measurement; in our tests larger cells changed it by up to 0.52 eV, and may change it by more where the two atoms aren't neighbours or leave their sites."}, "notes": ["Two nearby atoms of unlike elements, from among La, Mn and Sn, were exchanged in an antiferromagnetic supercell of 55 atoms that repeats every 11.1 Å, and all atoms were relaxed in the fixed cell.", "An element's sites are numbered in the order in which the structure lists them.", "The values leave out spin–orbit coupling.", "The remaining notes are on the crystal's structure and ground state.", "r²SCAN can give a metal moments that are too large, or that the real one lacks, and can choose the wrong order.", "r²SCAN's large moments on Mn made several metals' volumes over 5% too large in our tests."], "structure": {"cell": {"a": 4.711, "b": 7.553, "c": 15.347}, "sites": [["La", "2a", 0, 0, 0], ["La", "4j", 0.5, 0, 0.3733], ["Mn", "8l", 0, 0.3156, 0.3273], ["Sn", "4h", 0, 0.1954, 0.5], ["Sn", "4i", 0, 0, 0.2177]], "relaxed_in": "r²SCAN", "starting_structure": "a calculated one from the Open Quantum Materials Database"}, "values": {"energy_to_exchange_two_nearby_atoms_eV": 1.63}, "ground_state": {"method": "r²SCAN", "program": "dft", "energy_above_hull_meV_per_atom": 0, "magnetic_order": "antiferromagnetic"}, "notes_on_the_results": {"notes": ["The cheapest pair is Mn–Sn2 (2.82 Å), whose exchange takes 1.63 eV.", "The mean distance to the atoms that were nearest to each site goes from 2.83 to 2.94 Å with Sn on Mn's site (2 Mn and 3 Sn, which end at 2.69 to 3.28 Å) and from 2.85 to 2.72 Å with Mn on Sn2's site (1 Sn and 5 Mn, which end at 2.65 to 2.82 Å). Those atoms are each site's nearest before the swap, and needn't be so afterwards.", "The exchanged atoms' moments: Mn −3.8 μB, against −4.0 on its own site. Each is counted in a sphere whose size follows the atom's shortest bond, so part of a change can come from that. It has a net moment of 0.82 μB.", "A learned potential (PET-OMat) gave DFT its first guesses, and found no other low minimum by pushing the atoms around this pair, leaving aside any in which it goes back. Also relaxed: Mn–Sn1 (2.80 Å), 0.27 eV higher; Mn–Sn2 (2.92 Å), 0.35 eV higher. That comparison is only on the relaxation's coarser k-points. Further pairs were relaxed only with that potential, which puts La2–Mn (3.42 Å), La2–Mn (3.38 Å), La1–Mn (3.81 Å) and 4 more higher, though it can misrank them."]}, "run_times": {"this_property": ["The learned potential PET-OMat, relaxations of a supercell with an antisite pair (55 atoms, 10 defect positions): 44 s on 16 vCPUs (Intel Xeon).", "r²SCAN relaxation in a fixed cell (55 atoms, 12 k-points, spin-polarised, 6 steps): 9 s on one H100 GPU.", "r²SCAN relaxation in a fixed cell, 3 runs (55 atoms, 12 k-points, spin-polarised): from 96 s (4 steps) to 3.4 min (5 steps) on 16 vCPUs, summing to 8.4 min.", "r²SCAN single point, 4 runs (spin-polarised): from 45 s (11 atoms, 60 k-points) to 6.6 min (55 atoms, 12 k-points) on 4 vCPUs (Intel Xeon), summing to 19 min.", "r²SCAN single point (11 atoms, 600 k-points, spin-polarised): 2.1 min on 16 vCPUs (AMD EPYC).", "r²SCAN single point (55 atoms, 120 k-points, spin-polarised): 21 s on one H100 GPU.", "Together these used 4.3 vCPU-hours and 30 s of an H100.", "Its runs, timed or not, include those on the perfect crystal."]}}